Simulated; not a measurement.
{"formula": "Ti2Pd8As", "space_group": "Immm", "property": "Bader charges", "method": {"name": "r²SCAN, with Bader's analysis of the density", "program": "our DFT code", "known_error": "In our tests on over 100 crystals, our DFT code's and VASP's mean charges of an element differed by 0.01 e in the median, and by about 0.3 e at most, in perchlorates, where our DFT code's match a calculation with all the electrons."}, "notes": ["Sites are numbered by element in the order of the structure's list, and are given only where an element's atoms differ by 0.05 e or more.", "A Bader charge is not an oxidation state: in a salt it's usually smaller, and in an alloy it also counts how the atoms share the space.", "Our own script averages the atoms' charges, and gives any maximum of the density on a bond between two like atoms of a non-metal or metalloid to those atoms.", "Electrons between the atoms, as in an electride, count as an atom's unless the density has a maximum there."], "structure": {"cell": {"a": 4.479, "b": 5.612, "c": 13.472}, "sites": [["Ti", "4i", 0, 0, 0.1906], ["Pd", "4g", 0, 0.246, 0], ["Pd", "4j", 0.5, 0, 0.3111], ["Pd", "8l", 0, 0.2617, 0.3623], ["As", "2c", 0.5, 0.5, 0]], "relaxed_in": "r²SCAN", "starting_structure": "a calculated one from the Alexandria database"}, "values": {"mean_charges_e": {"Ti": 1.59, "Pd": -0.42, "As": 0.19}, "charges_of_unlike_sites_e": {"Pd1": -0.27, "Pd2": -0.49, "Pd3": -0.46}, "mean_basin_volumes_Å3": {"Ti": 9.7, "Pd": 17.0, "As": 13.7}}, "ground_state": {"method": "r²SCAN", "program": "our DFT code", "energy_above_hull_meV_per_atom": 61, "magnetic_order": "none"}, "run_times": {"this_property": ["Our DFT code, r²SCAN single point with Bader charges (11 atoms, 540 k-points): 68 s on 4 vCPUs (Intel Xeon)."]}}